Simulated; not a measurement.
{"formula": "Au4BiSb", "space_group": "F-43m", "property": "electric field gradients and quadrupole couplings", "method": {"name": "r²SCAN", "program": "dft", "known_error": "These runs use's own PAW data, which differ from the ground state's."}, "notes": ["The gradients are for atoms at rest. Vzz is the tensor's principal value of largest size. A coupling is the size of eQVzz/h, for the isotope's tabulated quadrupole moment Q (Stone, IAEA, INDC(NDS)-0833, 2021).", "Spin–orbit coupling is left out, which can move the gradients at and beside Au, Bi and Sb. In our tests it moved some heavy elements' by next to nothing, and Bi's in Bi₂Se₃ by over half."], "structure": {"cell": {"a": 7.984}, "sites": [["Au", "16e", 0.625, 0.625, 0.625], ["Bi", "4a", 0, 0, 0], ["Sb", "4c", 0.25, 0.25, 0.25]], "relaxed_in": "r²SCAN", "starting_structure": "a calculated one from the Alexandria database"}, "values": {"sites": {"Au": {"Vzz_1e21_V_per_m2": -27.9, "asymmetry": 0.0, "Vzz_axis": "along ⟨111⟩", "isotope": "197Au", "quadrupole_coupling_size_MHz": 369, "highest_NQR_line_MHz": 185}, "Bi": {"Vzz_1e21_V_per_m2": 0.0}, "Sb": {"Vzz_1e21_V_per_m2": 0.0}}}, "ground_state": {"method": "r²SCAN", "program": "dft", "energy_above_hull_meV_per_atom": 103, "magnetic_order": "none"}, "notes_on_the_results": {"notes": ["Among the atoms of Au, Vzz lies along 4 different directions.", "By Löwdin's projections in the DFT code, Au's d orbitals hold 9.74 electrons, and dxy + dx²−y² − (dxz + dyz)/2 − dz² is +0.02, with z along the axis of Vzz. These counts move charge from anions to cations, so they compare only between sites with like neighbours, and to about 0.03 electron. A positive imbalance makes Vzz more positive, but uneven p orbitals, which aren't counted, often outweigh it.", "The gradient at Au is less sure than the known error says. Those of linear gold(I) were 11 to 38% too small, and those of square-planar gold(III) up to 1.9 mm/s off, most of all where the measured one is near zero."]}, "run_times": {"this_property": ["r²SCAN single point with electric field gradients (6 atoms, 15×15×15 k-mesh): 79 s on 4 vCPUs (Intel Xeon).", "r²SCAN single point with electric field gradients on a coarser k-mesh as a check (6 atoms, 11×11×11 k-mesh): 19 s on 4 vCPUs (Intel Xeon).", "r²SCAN single point (6 atoms, 9×9×9 k-mesh): 22 s on 4 vCPUs (Intel Xeon).", "Together these used 8.0 vCPU-minutes."]}}